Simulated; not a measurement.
{"formula": "Hg2TcBr8", "space_group": "C2/m", "property": "band gap", "method": {"name": "HSE06, without phonons or spin–orbit coupling", "program": "dft", "known_error": "In our one test on a magnet of a 4d or 5d metal HSE06's gap was about 2 eV wider than the measured one, and in 44 magnetic insulators of 3d metals it missed by 0.7 eV on average."}, "notes": ["Whether the gap is direct is judged in the zone of the magnetic cell, which is twice as large as the crystal's primitive cell and folds its bands.", "Spin–orbit coupling, which is left out, may change this gap.", "The remaining notes are on the crystal's structure and ground state.", "r²SCAN+rVV10 can choose the wrong magnetic order, or give one to a crystal that really has none."], "structure": {"cell": {"a": 12.344, "b": 8.104, "c": 6.667, "beta": 89.65}, "sites": [["Hg", "4h", 0, 0.2808, 0.5], ["Tc", "2a", 0, 0, 0], ["Br", "4i", 0.1222, 0, 0.6954], ["Br", "4i", 0.3592, 0, 0.3451], ["Br", "8j", 0.1183, 0.22, 0.1504]], "relaxed_in": "r²SCAN+rVV10", "starting_structure": "a calculated one from the Alexandria database"}, "values": {"band_gap_eV": 2.12, "gap_type": "indirect", "least_direct_gap_eV": 2.17, "band_gap_with_spin_orbit_eV": null}, "ground_state": {"method": "r²SCAN+rVV10", "program": "dft", "energy_above_hull_meV_per_atom": 25, "band_gap_eV": 1.31, "band_gap_with_spin_orbit_eV": 1.27, "magnetic_order": "antiferromagnetic"}, "notes_on_the_results": {"notes": ["HSE06 with spin–orbit coupling isn't set up here for magnets. The change that the coupling makes in r²SCAN+rVV10 would leave a gap of 2.08 eV, but what it does to this partly filled shell there needn't hold in HSE06."]}, "run_times": {"this_property": ["HSE06 single point with band energies (22 atoms, 12 k-points, bands at 10 k-points, spin-polarised): 64 s on 32 vCPUs (Intel Xeon).", "PBEsol+U single point (22 atoms, 8 k-points, spin-polarised): 24 s on 4 vCPUs (Intel Xeon).", "PBEsol+U single point (22 atoms, 8 k-points, spin-polarised): 11 s on 16 vCPUs (Intel Xeon).", "HSE06 single point with band energies, 2 runs (22 atoms, 12 k-points, bands at 10 k-points, spin-polarised): 9.7 to 20 min each on 32 vCPUs (Intel Xeon).", "PBEsol+U search for the lowest filling of the orbitals (22 atoms, 8 k-points, spin-polarised, light settings): 24 s on 4 vCPUs (Intel Xeon).", "Together these used 16 vCPU-hours."]}}